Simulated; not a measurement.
{"material": "amorphous SiO₂/largely crystalline HfO₂ with an oxide layer of 50% Ag and 50% Dy", "family": "dipole layers between amorphous silica and largely crystalline hafnia", "design": {"dopant": "Ag", "codopant": "Dy", "share": 50}, "added_cations_1e14_per_cm2": {"Ag": 3.63, "Dy": 3.63}, "method": "Learned potentials made this structure. NEP89 quenched the two films, and PET-MAD relaxed them, and then, with every mass set to 25 u, melted the middle of the stack at 5000 K, held it at 3200 K for 4.5 ps, cooled it to 1400 K in 9 ps and then to 100 K, and relaxed it. r²SCAN in our DFT code at 500 eV (PAW, Γ point, dipole correction) then relaxed it for up to 12 steps, towards 0.12 eV/Å. Atoms tagged 0 stayed where the potentials put them, and those tagged 2 moved as one body. The undoped stacks' and crystalline oxides' values were calculated beforehand in our DFT code, with the same PAW files. A threshold shift is the vacuum step of a blank, which is the same stack with a layer of HfO₂, less this stack's. The learned potential is poor for open 4f shells, so it melted Y in place of Dy, and only the DFT relaxation tells the two apart. There Dy is trivalent, with its 4f electrons held in the core, so their levels are left out of the gap.", "check_against_measurements": "This method missed its check: for six elements, differences between mean shifts were 0.32 V off, where 0.25 was allowed and predicting no change gives 0.44. That supports a large change's direction, and not its size. The other quantities are unchecked. No measured shift was compared for Ag. Measured with Dy alone, in other stacks: about −0.25 V from a 1 nm cap, of which an unknown share reached the interface (Van Elshocht et al., Journal of Vacuum Science and Technology B 27, 209, 2009).", "limits": "There is no silicon channel, gate metal or fixed charge, and the layer was put at the interface by hand. The potentials have no explicit long-range electrostatics. PET-MAD's energies favour large dipoles more than r²SCAN's do, so it probably exaggerates differences between layers. The slab's free faces can set its gap. The melt's height is fixed by an assumed volume for each oxide, which the added thickness mostly repeats.", "note": "This is one small glass. Its step scatters from glass to glass by 0.6 to 1.2 V, depending on the layer, so only the mean of many is a prediction. A state's shares are as our DFT code divides it among the atoms, and another division would give other shares.", "caution": "Some of these results are doubtful; see the notes after them.", "zero_of_the_shifts": "The blank only adds HfO₂ to HfO₂, which should shift nothing, yet its vacuum step lies 0.26 ± 0.05 V from that of the stack with no layer, for an unknown cause. So the zero of these shifts is unsure by about that much, and those from the blank were mostly more negative than the measured ones.", "threshold_shift_of_all_cells_V": {"mean": -0.834, "standard_error": 0.084, "cells": 120, "mean_from_the_stack_with_no_layer": -0.566}, "r2SCAN": {"vacuum_step_hafnia_less_silica_eV": -0.759, "slab_gap_eV": 2.447, "highest_filled_state_shares": {"Si": 0.02, "O": 0.53, "Hf": 0.01, "Ag": 0.43, "Dy": 0.0}, "lowest_empty_state_shares": {"Si": 0.03, "O": 0.38, "Hf": 0.02, "Ag": 0.55, "Dy": 0.01}, "threshold_shift_V": -1.074, "largest_force_left_eV_per_angstrom": 0.098, "dopants": {"Ag": {"effective_coordination_number": 4.31, "oxygen_bond_angstrom": 2.425, "share_of_its_oxygens_on_Si": 0.88, "share_of_its_oxygens_on_Hf": 0.25}, "Dy": {"effective_coordination_number": 5.66, "oxygen_bond_angstrom": 2.27, "share_of_its_oxygens_on_Si": 0.59, "share_of_its_oxygens_on_Hf": 0.53}}, "Si_O_Si_bridges": 41, "oxygens_on_one_Si": 14, "O_O_bonds": 0}, "structure_from_the_learned_potentials": {"cell_angstrom": [10.5, 10.5, 29.0], "elements": "Si O O O O Si O Si O O O O O O O O Si O O O O Si Si O Si Si Si Si O O O O O O O O O Si O O O Si Si O O O Si O Si Si Si Si O O Si O O O O O O O Si Si O O Si Si O Si O O Hf O O O Hf O O Hf O Hf Hf Hf O O O Hf Hf Hf O O O O O O O O O O O Hf O Hf Hf O O O Hf Hf O Hf O Hf O O O O O Hf Hf O O O O O Hf O O O O Hf Hf O Hf O O O O O O O Hf Hf O O Ag Dy O O Dy Dy O Dy Ag O O Ag O Ag", "tags": "1111100110011010000000000111011101111111110010011001101101101011000000012121111111212112121212121221222211211111112122222122211122122111222212221111111111111111", "positions_angstrom": [[1.737, 9.047, 11.384], [0.333, 3.96, 15.918], [7.504, 3.066, 16.157], [2.44, 9.479, 12.811], [4.129, 0.108, 10.525], [8.188, 0.898, 6.935], [1.486, 5.811, 5.286], [4.472, 1.303, 11.63], [2.709, 9.587, 15.497], [5.612, 6.841, 7.282], [10.018, 4.666, 8.545], [6.364, 4.165, 11.616], [9.251, 6.085, 15.177], [2.063, 1.444, 7.906], [8.715, 9.229, 10.466], [3.98, 1.221, 5.957], [5.26, 0.381, 6.528], [0.76, 6.857, 7.601], [5.217, 0.581, 8.128], [10.128, 4.132, 6.039], [8.543, 2.496, 7.261], [6.962, 6.324, 8.081], [1.515, 7.2, 6.195], [6.756, 0.891, 6.123], [4.861, 9.972, 9.236], [2.93, 8.606, 14.204], [9.972, 1.929, 11.084], [6.967, 1.98, 15.03], [9.312, 0.175, 5.96], [3.378, 2.509, 11.342], [0.243, 8.586, 11.808], [2.574, 7.633, 11.077], [3.102, 7.544, 6.409], [9.86, 0.574, 11.965], [6.029, 1.682, 11.286], [2.302, 4.933, 12.187], [6.242, 9.364, 9.832], [2.168, 3.237, 12.165], [1.561, 10.153, 10.133], [10.357, 1.589, 9.519], [6.549, 5.64, 9.486], [7.08, 2.759, 11.919], [1.259, 4.335, 5.999], [4.125, 8.691, 8.543], [1.633, 5.611, 9.842], [7.865, 5.227, 7.215], [2.407, 1.551, 6.275], [8.541, 9.051, 13.177], [10.094, 5.381, 16.306], [0.943, 5.465, 8.422], [9.067, 4.085, 7.294], [7.736, 9.159, 9.226], [7.286, 2.546, 13.51], [0.387, 9.993, 7.825], [9.38, 9.495, 11.909], [1.027, 6.2, 16.674], [1.448, 0.438, 5.58], [8.529, 2.67, 11.166], [4.413, 0.779, 13.126], [7.754, 7.709, 8.514], [0.696, 2.868, 11.593], [8.077, 10.421, 8.28], [5.864, 5.556, 10.961], [2.711, 6.003, 10.962], [0.643, 8.482, 5.642], [5.111, 9.277, 6.203], [0.287, 9.986, 6.202], [4.492, 8.036, 7.087], [2.027, 2.975, 5.542], [0.948, 0.635, 8.826], [1.867, 4.512, 7.502], [4.247, 5.64, 10.641], [8.459, 9.845, 22.176], [9.988, 2.81, 18.259], [4.578, 9.838, 23.662], [6.462, 4.194, 18.485], [10.146, 0.932, 19.444], [3.832, 0.64, 17.647], [8.759, 0.728, 17.978], [2.236, 6.227, 18.306], [6.026, 8.316, 17.902], [4.641, 8.169, 19.49], [0.624, 1.084, 23.273], [2.204, 10.055, 17.646], [7.344, 1.096, 21.893], [8.656, 6.257, 20.014], [8.528, 8.132, 18.076], [5.876, 1.091, 23.286], [7.251, 6.496, 18.09], [3.216, 6.329, 22.182], [3.359, 9.857, 20.007], [1.769, 9.831, 23.7], [5.94, 6.495, 19.651], [4.578, 6.333, 23.664], [2.116, 7.217, 14.237], [1.771, 6.329, 23.7], [0.501, 9.543, 18.852], [7.024, 6.345, 23.714], [1.774, 2.83, 23.7], [1.429, 4.306, 18.793], [4.628, 4.589, 21.698], [0.626, 8.082, 23.277], [4.624, 1.086, 21.701], [0.626, 4.582, 23.276], [1.372, 2.791, 17.313], [3.981, 2.865, 19.939], [4.581, 2.841, 23.655], [9.144, 5.229, 17.703], [7.864, 2.671, 18.107], [9.841, 8.039, 19.597], [3.934, 5.181, 17.882], [4.589, 0.973, 19.507], [3.014, 3.291, 16.255], [10.044, 4.639, 19.531], [9.871, 1.096, 21.689], [6.379, 1.334, 18.503], [9.876, 8.09, 21.693], [4.629, 8.081, 21.704], [9.829, 9.845, 23.647], [5.875, 4.591, 23.288], [8.462, 6.345, 22.182], [3.436, 6.351, 20.087], [7.346, 8.093, 21.896], [7.024, 2.843, 23.708], [7.021, 9.843, 23.705], [8.684, 9.824, 20.084], [4.833, 4.744, 19.623], [5.883, 9.809, 19.93], [2.098, 1.082, 21.885], [9.83, 6.34, 23.655], [8.623, 2.956, 20.094], [8.46, 2.846, 22.177], [3.214, 9.832, 22.183], [0.651, 6.545, 19.543], [7.278, 9.851, 18.505], [3.032, 8.123, 18.07], [9.873, 4.593, 21.692], [2.102, 8.08, 21.892], [7.346, 4.598, 21.898], [2.098, 4.581, 21.887], [1.512, 1.327, 18.853], [9.832, 2.841, 23.649], [5.877, 8.089, 23.291], [3.214, 2.833, 22.178], [2.287, 2.919, 13.723], [6.225, 6.645, 12.083], [9.79, 0.476, 15.482], [5.98, 6.696, 14.322], [5.366, 2.102, 15.318], [4.547, 8.311, 14.106], [3.327, 1.328, 15.006], [2.302, 5.03, 14.715], [6.504, 6.0, 16.347], [5.209, 4.106, 16.369], [4.977, 8.536, 11.788], [1.284, 0.981, 16.315], [4.463, 5.243, 14.658], [10.259, 7.795, 14.242], [7.605, 0.536, 15.295], [6.5, 9.907, 13.637]]}, "structure_after_r2SCAN": {"cell_angstrom": [10.5, 10.5, 29.0], "elements": "Si O O O O Si O Si O O O O O O O O Si O O O O Si Si O Si Si Si Si O O O O O O O O O Si O O O Si Si O O O Si O Si Si Si Si O O Si O O O O O O O Si Si O O Si Si O Si O O Hf O O O Hf O O Hf O Hf Hf Hf O O O Hf Hf Hf O O O O O O O O O O O Hf O Hf Hf O O O Hf Hf O Hf O Hf O O O O O Hf Hf O O O O O Hf O O O O Hf Hf O Hf O O O O O O O Hf Hf O O Ag Dy O O Dy Dy O Dy Ag O O Ag O Ag", "tags": "1111100110011010000000000111011101111111110010011001101101101011000000012121111111212112121212121221222211211111112122222122211122122111222212221111111111111111", "positions_angstrom": [[1.686, 9.213, 11.431], [0.624, 5.043, 15.645], [7.663, 3.73, 15.698], [2.549, 9.757, 12.69], [4.135, 0.234, 10.465], [8.188, 0.898, 6.935], [1.486, 5.811, 5.286], [4.428, 1.544, 11.458], [2.755, 10.242, 15.3], [5.612, 6.841, 7.282], [10.018, 4.666, 8.545], [6.402, 4.423, 11.746], [9.185, 6.867, 14.801], [2.063, 1.444, 7.906], [8.76, 9.226, 10.454], [3.98, 1.221, 5.957], [5.26, 0.381, 6.528], [0.76, 6.857, 7.601], [5.217, 0.581, 8.128], [10.128, 4.132, 6.039], [8.543, 2.496, 7.261], [6.962, 6.324, 8.081], [1.515, 7.2, 6.195], [6.756, 0.891, 6.123], [4.861, 9.972, 9.236], [3.092, 9.1, 14.179], [9.9, 2.091, 10.954], [6.994, 2.452, 14.905], [9.312, 0.175, 5.96], [3.257, 2.678, 11.148], [0.21, 8.867, 12.013], [2.451, 7.778, 11.076], [3.102, 7.544, 6.409], [9.707, 0.77, 11.876], [5.946, 2.01, 11.043], [2.281, 5.13, 12.057], [6.251, 9.392, 9.832], [2.088, 3.427, 12.02], [1.528, 10.235, 10.132], [10.351, 1.642, 9.44], [6.542, 5.588, 9.444], [7.066, 2.953, 11.769], [1.259, 4.335, 5.999], [4.125, 8.691, 8.543], [1.72, 5.702, 9.761], [7.865, 5.227, 7.215], [2.407, 1.551, 6.275], [8.307, 9.318, 13.128], [10.094, 6.309, 15.971], [0.943, 5.465, 8.422], [9.067, 4.085, 7.294], [7.747, 9.159, 9.235], [7.409, 2.495, 13.296], [0.387, 9.993, 7.825], [9.282, 9.674, 11.916], [0.659, 7.425, 16.601], [1.448, 0.438, 5.58], [8.474, 2.873, 10.935], [4.449, 1.157, 12.997], [7.754, 7.709, 8.514], [0.606, 3.052, 11.48], [8.077, 10.421, 8.28], [5.926, 5.752, 10.942], [2.74, 6.194, 10.879], [0.643, 8.482, 5.642], [5.111, 9.277, 6.203], [0.287, 9.986, 6.202], [4.492, 8.036, 7.087], [2.027, 2.975, 5.542], [0.948, 0.635, 8.826], [1.867, 4.512, 7.502], [4.299, 5.898, 10.655], [8.511, 10.816, 21.721], [10.155, 3.726, 17.886], [4.63, 10.809, 23.207], [6.5, 5.105, 18.101], [10.216, 1.882, 19.074], [3.93, 1.556, 17.228], [8.88, 1.729, 17.583], [2.243, 7.188, 17.898], [6.093, 9.169, 17.435], [4.756, 9.102, 19.036], [0.676, 2.054, 22.818], [2.308, 10.921, 17.47], [7.396, 2.067, 21.438], [8.698, 7.222, 19.54], [8.601, 9.073, 17.571], [5.928, 2.062, 22.831], [7.305, 7.415, 17.726], [3.268, 7.3, 21.727], [3.425, 10.824, 19.528], [1.821, 10.802, 23.245], [5.98, 7.419, 19.257], [4.63, 7.304, 23.208], [2.304, 7.703, 14.34], [1.823, 7.299, 23.245], [0.564, 10.485, 18.49], [7.076, 7.316, 23.259], [1.826, 3.801, 23.244], [1.539, 5.27, 18.407], [4.68, 5.559, 21.243], [0.679, 9.052, 22.822], [4.677, 2.057, 21.246], [0.678, 5.552, 22.821], [1.538, 3.669, 17.033], [4.024, 3.82, 19.481], [4.634, 3.811, 23.2], [9.085, 5.941, 17.318], [8.01, 3.696, 17.704], [9.873, 8.99, 19.136], [3.938, 6.114, 17.387], [4.725, 1.948, 19.054], [3.181, 4.042, 15.921], [10.15, 5.607, 19.134], [9.923, 2.066, 21.234], [6.482, 2.37, 18.072], [9.928, 9.061, 21.238], [4.681, 9.052, 21.249], [9.881, 10.816, 23.192], [5.927, 5.562, 22.833], [8.514, 7.315, 21.726], [3.47, 7.287, 19.637], [7.399, 9.064, 21.441], [7.076, 3.813, 23.253], [7.073, 10.813, 23.25], [8.734, 10.77, 19.611], [4.83, 5.689, 19.148], [5.966, 10.768, 19.336], [2.15, 2.052, 21.43], [9.882, 7.31, 23.2], [8.721, 3.924, 19.668], [8.512, 3.816, 21.722], [3.266, 10.803, 21.728], [0.72, 7.48, 19.264], [7.33, 10.835, 17.816], [3.128, 9.023, 17.708], [9.925, 5.564, 21.237], [2.154, 9.051, 21.437], [7.398, 5.569, 21.442], [2.15, 5.552, 21.432], [1.633, 2.267, 18.593], [9.884, 3.812, 23.194], [5.929, 9.059, 22.836], [3.266, 3.804, 21.723], [2.254, 3.218, 13.578], [6.417, 7.004, 11.795], [9.837, 1.062, 15.451], [6.428, 7.388, 14.013], [5.438, 2.807, 15.037], [4.71, 8.829, 14.067], [3.453, 1.906, 14.877], [2.592, 5.522, 14.327], [6.609, 6.754, 16.035], [5.338, 4.87, 15.997], [4.863, 8.693, 11.764], [1.369, 1.797, 16.089], [4.765, 5.87, 14.194], [10.413, 8.815, 14.592], [7.404, 1.01, 15.561], [6.418, 10.477, 13.433]]}, "notes_on_the_results": {"known_limit": "Where our DFT code holds a lanthanide's 4f shell in the core, it uses pslibrary's PAW files with an added f projector. That projector was set by agreement with VASP, so a repeat in VASP isn't wholly independent. "}, "run_times": ["melt and quench of 2 cells with the learned potential PET-MAD, 64 runs (160 atoms): 2,062 to 4,887 s each on 4 vCPUs (AMD EPYC, Intel Xeon).", "r²SCAN relaxation in our DFT code, 120 runs (160 atoms): 135 to 909 s each on 16 vCPUs (AMD EPYC, Intel Xeon).", "HSE06 single point in our DFT code, 3 runs (160 atoms): 547 to 818 s each on 16 vCPUs (AMD EPYC)."]}